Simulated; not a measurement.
{"formula": "CsYMo2O8", "space_group": "P2/c", "property": "band gap under pressure", "method": {"name": "r²SCAN, from cells of slightly less and more volume with the shape and atoms relaxed, at 0 K", "program": "dft", "known_error": "In our tests of r²SCAN on nine mostly stiff crystals without moments, the gap's dE/d ln V was on average 1.0 eV from the measured one and its dE/dP 7 meV per GPa, though a soft crystal's error per GPa can be many times that."}, "notes": ["The remaining notes are on the crystal's structure and ground state.", "In a wide-gap oxide of Ti, V, Nb, Ta, Mo or W, the gap in r²SCAN is typically 0 to 15% below the measured edge of absorption, by our tests."], "caution": "Some of these results are doubtful; see the notes after them.", "structure": {"cell": {"a": 9.654, "b": 5.036, "c": 8.002, "beta": 93.01}, "sites": [["Cs", "2e", 0, 0.0602, 0.25], ["Y", "2f", 0.5, -0.0013, 0.25], ["Mo", "4g", 0.3064, 0.4783, 0.4874], ["O", "4g", 0.1421, 0.3883, 0.9746], ["O", "4g", 0.3161, 0.26, 0.3137], ["O", "4g", 0.3157, 0.2632, 0.6637], ["O", "4g", 0.434, 0.2503, 0.9959]], "relaxed_in": "r²SCAN", "starting_structure": "a calculated one from the Materials Project"}, "values": {"gap_slope_with_pressure_meV_per_GPa": -5.2, "gap_slope_with_log_volume_eV": 0.19, "least_direct_gap_slope_with_log_volume_eV": 0.18, "hydrostatic_bulk_modulus_GPa": 35.7}, "ground_state": {"method": "r²SCAN", "program": "dft", "energy_above_hull_meV_per_atom": 0, "band_gap_eV": 3.94, "magnetic_order": "none"}, "notes_on_the_results": {"notes": ["With 2% less and more volume (steps of 0.02 in ln V), and the shape and atoms relaxed, the pressure changes by +0.78 and −0.64 GPa, which is a bulk modulus of 35.7 GPa. Each 1% of volume changes a by 0.56%, b by 0.09% and c by 0.37%, and the angles too.", "The r²SCAN gap changes by −3 meV when squeezed and by +5 meV when stretched, so dE/d ln V is 0.19 eV and dE/dP is −5.2 meV per GPa.", "The least direct gap changes by −5 meV when squeezed and by +2 meV when stretched, so its dE/d ln V is 0.18 eV and its dE/dP is −5.0 meV per GPa. The two sides differ, so that slope is rough.", "A slope of under 1 eV in the volume is within the method's error, so even its sign is unsure."]}, "run_times": {"this_property": ["r²SCAN relaxation in a fixed cell, 9 runs (24 atoms, 96 k-points): from 11 s (1 step) to 37 s (6 steps) on 16 vCPUs, summing to 3.6 min.", "r²SCAN single point with band energies, 3 runs (24 atoms): from 9 s (24 k-points, bands at 33 k-points) to 14 s (24 k-points, bands at 57 k-points) on 16 vCPUs (AMD EPYC), summing to 37 s.", "Together these used 68 vCPU-minutes."]}}